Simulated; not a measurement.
{"formula": "ScMnPd14", "space_group": "P4/mmm", "property": "Bader charges", "method": {"name": "r²SCAN, with Bader's analysis of the density", "program": "our DFT code", "known_error": "In our tests on over 100 crystals, our DFT code's and VASP's mean charges of an element differed by 0.01 e in the median, and by about 0.3 e at most, in perchlorates, where our DFT code's match a calculation with all the electrons."}, "notes": ["Sites are numbered by element in the order of the structure's list, and are given only where an element's atoms differ by 0.05 e or more.", "A Bader charge is not an oxidation state: in a salt it's usually smaller, and in an alloy it also counts how the atoms share the space.", "Our own script averages the atoms' charges, and gives any maximum of the density on a bond between two like atoms of a non-metal or metalloid to those atoms.", "Electrons between the atoms, as in an electride, count as an atom's unless the density has a maximum there.", "The remaining notes are on the crystal's structure and ground state.", "r²SCAN can give a metal moments that are too large, or that the real one lacks, and can choose the wrong order."], "caution": "The crystal's structure or ground state is in some doubt; see the notes after the results.", "structure": {"cell": {"a": 5.539, "c": 7.877}, "sites": [["Sc", "1a", 0, 0, 0], ["Mn", "1c", 0.5, 0.5, 0], ["Pd", "1b", 0, 0, 0.5], ["Pd", "1d", 0.5, 0.5, 0.5], ["Pd", "2e", 0, 0.5, 0.5], ["Pd", "2f", 0, 0.5, 0], ["Pd", "8r", 0.2508, 0.2508, 0.2481]], "relaxed_in": "r²SCAN", "starting_structure": "a calculated one from the Alexandria database"}, "values": {"mean_charges_e": {"Sc": 1.66, "Mn": 0.98, "Pd": -0.19}, "charges_of_unlike_sites_e": {"Pd1": -0.02, "Pd2": -0.03, "Pd3": -0.05, "Pd4": -0.37, "Pd5": -0.22}, "mean_basin_volumes_Å3": {"Sc": 9.6, "Mn": 10.8, "Pd": 15.8}}, "ground_state": {"method": "r²SCAN", "program": "our DFT code", "energy_above_hull_meV_per_atom": 15, "magnetic_order": "ferromagnetic", "kind_of_order_is_decided_in_this_method": false}, "notes_on_the_results": {"notes": ["The remaining notes are on the crystal's structure and ground state.", "The magnetic order is undecided, since the lowest states are too close to rank with confidence."]}, "run_times": {"this_property": ["Our DFT code, r²SCAN single point with Bader charges (16 atoms, 864 k-points, spin-polarised): 75 s on 16 vCPUs (AMD EPYC)."]}}